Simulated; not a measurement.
{"formula": "Ca2B6O11", "space_group": "P2_1/c", "property": "point defect", "of": {"defect": "interstitial O"}, "method": {"name": "DD-RSH-CAM supercell at one k-point, with the atoms held where r²SCAN left them after a search in PBEsol, and corrected for its size", "program": "VASP 6.6.1, with our DFT code for the band gap and the permittivities, and pydefect 0.10.1 for the correction"}, "notes": ["Charges from 0 to −2 were calculated, in a supercell of 76 atoms whose images lie 8.6 Å apart. There, at one mean-value k-point, away from Γ, VASP relaxed nine defect structures with PBEsol, and then, with r²SCAN, the best at each charge that the defect held. A relaxation stops, often at its first step in the second functional, once it is predicted to gain under 4 meV more in the first or 8 meV in the second, and that gain is counted. One that runs out of steps may have up to 50 meV left. The size correction (after Kumagai and Oba) uses a static permittivity of 6.6 to 7.3 by axis.", "Each charge's spin was chosen at a k-point that splits degenerate levels, and in PBEsol unless another came close there, so a higher one may be the true one. Only its likeliest places were calculated, so a lower one may have been missed. Only the nearest neighbours are listed, so longer bonds may be left out.", "In our tests on nine oxides of Zn, Cd or main-group metals, DD-RSH-CAM's gap was always wider than the measured one, by 0.7 eV on average. So this gap may be too wide, and levels may lie nearer one edge or both than is given.", "The remaining notes are on the crystal's structure and ground state.", "The gap in r²SCAN is typically 20 to 30% too narrow, by our tests."], "caution": "Some of these results are doubtful; see the notes after them.", "structure": {"cell": {"a": 8.568, "b": 10.724, "c": 8.631, "beta": 111.31}, "sites": [["Ca", "4e", 0.0251, 0.0085, 0.2814], ["Ca", "4e", 0.4157, 0.1615, 0.6406], ["B", "4e", 0.0092, 0.2495, 0.9881], ["B", "4e", 0.196, 0.237, 0.3073], ["B", "4e", 0.24, 0.6157, 0.6212], ["B", "4e", 0.2852, 0.6554, 0.1006], ["B", "4e", 0.287, 0.0635, 0.9599], ["B", "4e", 0.4163, 0.08, 0.267], ["O", "4e", 0.0709, 0.1988, 0.1543], ["O", "4e", 0.0803, 0.6527, 0.6261], ["O", "4e", 0.1142, 0.6351, 0.0287], ["O", "4e", 0.1437, 0.195, 0.4448], ["O", "4e", 0.2199, 0.5506, 0.463], ["O", "4e", 0.2239, 0.1241, 0.8075], ["O", "4e", 0.326, 0.5352, 0.7647], ["O", "4e", 0.3458, 0.7264, 0.6376], ["O", "4e", 0.362, 0.1803, 0.3462], ["O", "4e", 0.3983, 0.5582, 0.1378], ["O", "4e", 0.3997, 0.1189, 0.0959]], "relaxed_in": "r²SCAN", "starting_structure": "a calculated one from the Materials Project"}, "values": {"host_band_gap_eV": 9.96, "stable_charges": [0, -1, -2], "further_charges_may_be_stable": true, "transition_levels": [{"charges": "0/-1", "above_valence_band_eV": 4.29, "below_conduction_band_eV": 5.67}, {"charges": "-1/-2", "above_valence_band_eV": 5.61, "below_conduction_band_eV": 4.35}]}, "ground_state": {"method": "r²SCAN", "program": "our DFT code", "energy_above_hull_meV_per_atom": 0, "magnetic_order": "none"}, "notes_on_the_results": {"notes": ["VASP then ran DD-RSH-CAM on three of the defect's structures and on the perfect cell, with the atoms held. Those are the states that were stable in r²SCAN or might become so, and the hybrid hasn't tested any other charge. The valence-band top is the perfect cell's highest level, moved by r²SCAN's step from its k-point to the true top, and the gap of 10.0 eV is DD-RSH-CAM's by our DFT code. DD-RSH-CAM's share of exact exchange falls from 100% at short range to 36% at long range, which is the inverse of the crystal's electronic permittivity, and is half way between at 0.3 Å.", "As the Fermi level rises through the gap, the defect's charge goes from 0 to −1, then −2. (0/−1) lies 4.29 eV above the valence-band top and 5.67 eV below the conduction-band bottom. (−1/−2) lies 5.61 eV above the valence-band top and 4.35 eV below the conduction-band bottom. No positive state was found to be stable in the gap.", "Counting from the valence-band top, the study from r²SCAN's energies, in HSE06's gap of 7.5 eV, has (0/−1) at 2.48 eV; (−1/−2) at 3.59 eV. That puts (0/−1) 5.04 eV and (−1/−2) 3.93 eV below HSE06's conduction-band bottom.", "At a charge of −2, it has 1 B at 1.37 Å. At a charge of −1, with one unpaired electron and 82% of the atoms' spin on one O, it has 1 B at 1.45 Å. At a charge of 0, it has 1 B at 1.41 Å and 1 O at 1.47 Å, and one O atom has moved 0.8 Å away from it.", "At a charge of 0, DD-RSH-CAM leaves a force of 1.9 eV/Å, net of any in the perfect cell, on an atom, so that state might gain up to some tenths of an eV by relaxing.", "No run was made at a positive charge, since the search stops where PBEsol shows no level of the defect's own for more holes, so such a state isn't ruled out."], "on_the_method": {"known_error": "This sort of defect wasn't checked systematically, but donors' levels deeper than 0.1 eV were 0.4 eV from measured ones on average, and anion vacancies' 0.2 eV."}}, "run_times": {"this_property": ["Our DFT code, r²SCAN DFPT permittivity and Born charges with their ground state (76 atoms, 16 k-points, further k-points of its own for the field's response): 58 s on 16 vCPUs (AMD EPYC).", "Our DFT code, RPA@r²SCAN dielectric matrix at one q-point with its ground state (76 atoms, 1 k-point, 3,082 empty bands, 100 eV screening cutoff): 6.0 min on 16 vCPUs (Intel Xeon).", "Our DFT code, DD-RSH-CAM single point (76 atoms, 8 k-points): 6.1 min on 32 vCPUs (Intel Xeon).", "Our DFT code, r²SCAN single point (76 atoms, 16 k-points): 23 s on 16 vCPUs (Intel Xeon).", "Our DFT code, HSE06 single point (76 atoms, 8 k-points): 2.4 min on 32 vCPUs (Intel Xeon).", "Our DFT code, r²SCAN single point with band energies (76 atoms, 36 k-points, bands at 4 k-points): 23 s on 16 vCPUs (Intel Xeon).", "Our DFT code, r²SCAN DFPT Γ-point phonons, permittivity and Born charges with their ground state (76 atoms, 16 k-points, further k-points of its own for the field's response): 12 min on 16 vCPUs (Intel Xeon).", "pydefect, finite-size charge corrections, 8 runs: 2 to 4 s each on 4 vCPUs, summing to 19 s.", "Its runs, timed or not, include those on the perfect crystal, and the semilocal search for the defect's structures."]}}